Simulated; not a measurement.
{"formula": "Rb3Mg2SnF9", "space_group": "P-3m1", "property": "Bader charges", "method": {"name": "r²SCAN, with Bader's analysis of the density", "program": "our DFT code", "known_error": "In our tests on over 100 crystals, our DFT code's and VASP's mean charges of an element differed by 0.01 e in the median, and by about 0.3 e at most, in perchlorates, where our DFT code's match a calculation with all the electrons."}, "notes": ["A Bader charge is not an oxidation state: in a salt it's usually smaller, and in an alloy it also counts how the atoms share the space.", "Our own script averages the atoms' charges, and gives any maximum of the density on a bond between two like atoms of a non-metal or metalloid to those atoms.", "The values leave out spin–orbit coupling.", "The remaining notes are on the crystal's structure and ground state.", "The gap of a halide in r²SCAN is typically 25 to 35% too narrow, by our tests.", "With spin–orbit coupling a gap in r²SCAN is usually too narrow, so it needn't be nearer the real one than the gap without."], "values": {"mean_charges_e": {"Rb": 0.9, "Mg": 1.79, "Sn": 1.65, "F": -0.88}, "mean_basin_volumes_Å3": {"Rb": 23.4, "Mg": 4.6, "Sn": 17.8, "F": 14.9}}, "structure": {"cell": {"a": 5.977, "c": 7.47}, "sites": [["Rb", "1a", 0, 0, 0], ["Rb", "2d", "1/3", "2/3", 0.3269], ["Mg", "2d", "1/3", "2/3", 0.8531], ["Sn", "1b", 0, 0, 0.5], ["F", "3e", 0.5, 0, 0], ["F", "6i", 0.1793, 0.8207, 0.6934]], "relaxed_in": "r²SCAN", "starting_structure": "a calculated one from the Alexandria database"}, "ground_state": {"method": "r²SCAN", "program": "our DFT code", "energy_above_hull_meV_per_atom": 59, "magnetic_order": "none"}, "run_times": {"this_property": ["Our DFT code, r²SCAN single point with Bader charges (15 atoms, 240 k-points): 24 s on 4 vCPUs (Intel Xeon)."]}}